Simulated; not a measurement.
{"formula": "LuH2", "space_group": "Fm-3m", "property": "relaxed structure and ground state", "method": {"name": "r²SCAN+rVV10", "program": "dft", "in_general": "The crystal is relaxed with density functional theory in a plane-wave PAW code, using r²SCAN+rVV10, with spin. That is r²SCAN, a meta-GGA functional, with the nonlocal rVV10 term for dispersion forces. DFT starts from a learned potential's guess (PET-MAD or PET-OMat) where that lies near the starting structure, and from the starting structure too where the guess goes far. A few collinear magnetic orders are tried wherever a moment survives, and the relaxation keeps the starting symmetry unless such an order lowers it. All this is at 0 K, for perfectly ordered crystals, without zero-point energy, spin–orbit coupling or a Hubbard U."}, "values": {"volume_Å3_per_atom": 10.27, "density_g_per_cm3": 9.54, "formation_energy_eV_per_atom": -0.786, "cohesive_energy_eV_per_atom": 3.87, "band_gap_eV": 0.0, "magnetic_order": "none"}, "structure": {"cell": {"a": 4.976}, "sites": [["Lu", "4a", 0, 0, 0], ["H", "8c", 0.25, 0.25, 0.25]], "relaxed_in": "r²SCAN+rVV10", "starting_structure": "a measured one from the Crystallography Open Database", "before_relaxation": {"space_group": "Fm-3m", "cell": {"a": 5.033}, "sites": [["Lu", "4a", 0, 0, 0], ["H", "8c", 0.25, 0.25, 0.25]]}}, "measured": ["Measured at an unlisted temperature: a = 5.033 Å (Wyckoff, Crystal Structures, volume 1, 1963; COD 9009021). The relaxed volume is 3.4% smaller."], "notes_on_the_results": {"notes": ["Relaxed LuH₂: space group Fm-3m, 3 atoms in the primitive cell, 10.27 Å³ per atom, 9.54 g/cm³", "Neighbours: Lu has 8 H at 2.15 Å and 12 Lu at 3.52 Å [LuH₈ cube]. H has 4 Lu at 2.15 Å.", "Formation energy: −0.786 eV per atom, from hcp Lu (space group P6_3/mmc, ferromagnetic in r²SCAN+rVV10, unlike the real metal; the moments lower it by about 25 meV per atom) and H₂ molecules.", "Magnetism: no moments. No lower state came from starting with parallel spins.", "Band gap (r²SCAN+rVV10): none, so it is a metal. The density of states at the Fermi level, averaged over about 0.1 eV, is 0.18 per eV per atom."]}, "run_times": {"this_calculation": ["r²SCAN+rVV10 single point, 4 runs (3 atoms): from 3 s (10×10×10 k-mesh, light settings) to 5 s (7×7×7 k-mesh, spin-polarised) on 4 vCPUs (Intel Xeon), summing to 16 s.", "r²SCAN+rVV10 relaxation, 2 runs (3 atoms): 5 s (11×11×11 k-mesh, 2 steps) and 8 s (19×19×19 k-mesh, 5 steps) on 4 vCPUs (Intel Xeon).", "r²SCAN+rVV10 single point with band energies (3 atoms, 11×11×11 k-mesh, bands at 232 k-points): 5 s on 4 vCPUs (Intel Xeon).", "Together these used 2.3 vCPU-minutes."]}}